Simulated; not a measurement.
{"formula": "CeCuGeH", "space_group": "P-3m1", "property": "magnetic ground state among collinear orders", "method": {"name": "r²SCAN", "program": "dft", "known_error": "On compounds of Ce, Yb and the actinides in our tests, it told rightly whether a magnet has a net moment or is an antiferromagnet in 29 of 41, and gave moments to 30 of 43 that have no magnetic order. Its competing phases and elements may have used any of our builds. Put on one zero, their energies agreed within 0.13 meV per atom in nine of ten, but about one magnetic run in fifty ended in another state."}, "notes": ["The moments are spins alone, and a site's is that within a sphere whose radius is about 0.4 of its atom's shortest bond.", "A label such as Ce1 counts that element's sites, in the structure's order.", "r²SCAN leaves the 4f electron of trivalent Ce at the Fermi level, which can make an insulator a metal. A partly filled 4f shell has several states in r²SCAN, and a calculation can end in one that is up to 0.1 eV per atom above the lowest.", "r²SCAN can give a metal moments that are too large, or that the real one lacks, and can choose the wrong order.", "The moment on Ce is the spin alone, without the orbital moment, which opposes the spin and is usually larger."], "caution": "Some of these results are doubtful; see the notes after them.", "structure": {"cell": {"a": 4.165, "c": 8.396}, "sites": [["Ce", "1a", 0, 0, 0], ["Ce", "1b", 0, 0, 0.5], ["Cu", "2d", "1/3", "2/3", 0.2387], ["Ge", "2d", "1/3", "2/3", 0.7235], ["H", "2d", "1/3", "2/3", 0.041]], "relaxed_in": "r²SCAN", "starting_structure": "a calculated one from the Materials Project"}, "values": {"magnetic_order": "antiferromagnetic", "kind_of_order_is_decided_in_this_method": true, "net_moment_μB_per_formula_unit": 0.0, "site_moments_μB": {"Ce1": [0.66, -0.66], "Ce2": [0.71, -0.71]}, "list_of_orders": [{"order": "the ground state's order (spins opposed in 2/3 of the Ce1–Ce1 pairs at 4.14 Å, 2/3 of the Ce2–Ce2 pairs at 4.14 Å, none of the Ce1–Ce2 pairs at 4.20 Å and 1/3 of the Ce1–Ce1 pairs at 7.18 Å)", "energy_meV_per_magnetic_atom": -6.8}, {"order": "spins opposed in 2/3 of the Ce1–Ce1 pairs at 4.14 Å, 2/3 of the Ce2–Ce2 pairs at 4.14 Å, none of the Ce1–Ce2 pairs at 4.20 Å and 2/3 of the Ce1–Ce1 pairs at 7.18 Å", "energy_meV_per_magnetic_atom": -5.8}, {"order": "spins opposed in none of the Ce1–Ce1 pairs at 4.14 Å, none of the Ce2–Ce2 pairs at 4.14 Å, all of the Ce1–Ce2 pairs at 4.20 Å and none of the Ce1–Ce1 pairs at 7.18 Å", "energy_meV_per_magnetic_atom": -2.0}, {"order": "spins opposed in none of the Ce1–Ce1 pairs at 4.14 Å, none of the Ce2–Ce2 pairs at 4.14 Å, all of the Ce1–Ce2 pairs at 4.20 Å and none of the Ce1–Ce1 pairs at 7.18 Å (0.5 μB on Ce)", "energy_meV_per_magnetic_atom": 0}]}, "ground_state": {"method": "r²SCAN", "program": "dft", "energy_above_hull_meV_per_atom": 6}, "notes_on_the_results": {"notes": ["By their coarse meshes of k-points, the list's energies can be several meV off.", "The crystal lies 6 meV per atom above another structure of this formula, one from Alexandria in space group P3m1.", "Spins are opposed in 2/3 of the Ce1–Ce1 pairs at 4.16 Å and in 2/3 of the Ce2–Ce2 pairs at 4.16 Å. The spins form (110) layers 2.1 Å apart, two up and two down.", "This is the lowest state found from ten collinear starts. The list's distances and energies, per Ce, are from rougher runs with fewer k-points, on the structure relaxed from parallel spins. With the two compared states relaxed and with the full k-points, this state lies 8.5 meV per Ce below the state that parallel spins led to. Some spins of a parallel start turned over by themselves, so there is no relaxed parallel state to compare with. The list leaves out further states, from −1.6 up.", "In its magnetic order, a distortion shifts atoms by up to 0.01 Å, which is averaged out in the structure that is given."]}}